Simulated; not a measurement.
{"formula": "RuIn4", "space_group": "Im-3m", "property": "relaxed structure and formation energy", "method": {"name": "r²SCAN", "program": "dft", "known_error": "On alloys and other crystals with few anions or none in our tests, it missed measured formation enthalpies by 0.05 eV per atom and volumes by 1.5% on average. Its competing phases and elements may have used any of our builds. Put on one zero, their energies agreed within 0.13 meV per atom in nine of ten, but about one magnetic run in fifty ended in another state."}, "notes": ["A learned potential took the relaxation's first steps, and DFT finished it. No distortion of lower symmetry was looked for, except any that an order of spins or orbitals brings, so the crystal may be unstable against one.", "The hull is built from a list of measured and predicted phases of these elements, in the same method. Most of those were relaxed by a learned potential and then loosely by DFT, which in a few left the potential's cell as it was.", "In our tests the cohesive energies of 22 transition metals missed by 0.4 eV per atom on average, and a compound carries its elements' errors in proportion.", "The states at the Fermi level are averaged over about 0.1 eV.", "The formation energy is relative to hcp Ru and tetragonal In.", "Our list of phases has no other structure of this formula, so none was compared."], "structure": {"cell": {"a": 6.217}, "sites": [["Ru", "2a", 0, 0, 0], ["In", "8c", 0.25, 0.25, 0.25]], "relaxed_in": "r²SCAN", "before_relaxation": {"source": "a calculated one from the Alexandria database", "space_group": "Im-3m", "cell": {"a": 6.269}, "sites": [["Ru", "2a", 0, 0, 0], ["In", "8c", 0.25, 0.25, 0.25]]}}, "values": {"formation_energy_eV_per_atom": -0.123, "energy_above_hull_meV_per_atom": 71, "cohesive_energy_eV_per_atom": 3.3, "band_gap_eV": 0.0, "states_at_fermi_level_per_eV_per_atom": 0.58, "unenhanced_sommerfeld_coefficient_mJ_per_K2_per_mol_of_atoms": 1.36, "density_g_per_cm3": 7.75, "volume_Å3_per_atom": 24.03, "magnetic_order": "none", "dimensions_of_bonding": 3, "is_polar": false, "nearest_neighbours_Å": {"Ru–In": 2.69}, "neighbours": {"Ru": "8 In at 2.69 Å [cube]", "In": "2 Ru at 2.69 Å (180° apart) and 6 In at 3.11 Å"}, "lowest_mixture_of_other_formulas": [{"formula": "RuIn3", "space_group": "P4_2/mnm", "share_of_atoms": 0.8, "formation_energy_eV_per_atom": -0.243, "structure_is_from": "the Materials Project"}, {"formula": "In", "share_of_atoms": 0.2}], "energy_above_that_mixture_meV_per_atom": 71}, "notes_on_the_results": {"notes": ["No lower state came from starting with parallel or opposed spins."]}, "run_times": {"relaxation_and_ground_state": ["The learned potential PET-MAD, first guess at the structure, which DFT may not use (5 atoms): 13 s on 4 vCPUs (AMD EPYC).", "r²SCAN single point, 7 runs: from 3 s to 21 s (both of those: 5 atoms, 7×7×7 k-mesh, spin-polarised, light settings) on 4 vCPUs, summing to 54 s.", "r²SCAN single point (10 atoms, 128 k-points, spin-polarised, light settings): 3 s on one H100 GPU.", "r²SCAN relaxation (5 atoms, 7×7×7 k-mesh, 4 steps): 11 s on 4 vCPUs (Intel Xeon Platinum 8375C).", "r²SCAN single point with band energies (5 atoms, 8×8×8 k-mesh, bands at 72 k-points): 9 s on 4 vCPUs (Intel Xeon 6975P-C).", "Together these used 5.8 vCPU-minutes and 3 s of an H100."]}}